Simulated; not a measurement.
{"formula": "CuGaSe2", "space_group": "I-42d", "property": "second-order optical susceptibility", "method": {"name": "r²SCAN perturbation theory to third order, for the electrons at low frequency with the ions held", "program": "The DFT code, with our own scripts for the figures over directions", "known_error": "The error of these figures isn't known, since our tests against measurement counted no such run."}, "notes": ["The response has local fields but no excitons, and keeps r²SCAN's own gap, which is about 0.6 eV on its k-mesh, though a mesh can miss the band edges.", "A direction in square brackets is a lattice vector's.", "The remaining notes are on the crystal's structure and ground state.", "r²SCAN puts Cu's and Ag's filled d levels too high, so such a compound's gap is typically 0.6 to 1.1 eV too narrow, and can close."], "caution": "Some of these results are doubtful; see the notes after them.", "structure": {"cell": {"a": 5.608, "c": 11.097}, "sites": [["Cu", "4a", 0, 0, 0], ["Ga", "4b", 0, 0, 0.5], ["Se", "8d", 0.2464, 0.25, 0.125]], "relaxed_in": "r²SCAN", "starting_structure": "a measured one from the Crystallography Open Database"}, "values": {"powder_d_pm_per_V": null, "largest_d_with_pump_and_harmonic_polarised_alike_pm_per_V": null}, "ground_state": {"method": "r²SCAN", "program": "dft", "energy_above_hull_meV_per_atom": 0, "magnetic_order": "none"}, "notes_on_the_results": {"notes": ["This run failed a check, so its figures are only in these notes, as calculated, and aren't given as values. In r²SCAN the least direct gap is only 0.57 eV, which is too small for us to rely on a response of third order. The program's own bound on the numerical error of its third-order response, in r²SCAN, stayed over a quarter of the largest entry on the meshes that were tried.", "d = χ⁽²⁾/2 in pm/V, with x, y and z along a, b and c: d₁₄ = +70.8, and symmetry gives the rest.", "Kurtz and Perry's root mean square over orientations, as for a powder, is 59.8 pm/V. With the pump and its harmonic polarised alike, d reaches 81.8 pm/V, along [221].", "The electrons' refractive index at low frequency is 3.090 for light polarised across c and 3.009 along it. Miller's ratio, the powder's d over the cube of the mean susceptibility of 8.38, is 0.102 pm/V.", "The k-points, the basis and the real-space grids leave an error of up to about 100% of the largest entry of χ⁽²⁾. That is the program's own bound, whose part from the k-points was 2 to 25 times the true error in our tests. Where copper's 3d shell is filled, it lies too high in r²SCAN, which tends to make the gap far too narrow, so the electrons' response may be several times too large."]}, "run_times": {"this_property": ["r²SCAN DFPT Raman tensors and χ⁽²⁾ with their ground state, 2 runs (8 atoms): 11 min (4×4×4 k-mesh, 6×6×6 k-mesh for the field's response in a reduced basis) and 57 min (6×6×6 k-mesh, 1,200-point k-mesh for the field's response in a reduced basis) on 16 vCPUs."]}}